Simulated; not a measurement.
{"formula": "Ti7NbN8", "space_group": "Fm-3m", "property": "lattice thermal conductivity", "of": {"temperature_K": 600}, "method": {"name": "the phonons' Boltzmann equation with three-phonon, four-phonon and isotope scattering but none by electrons, and wave-like tunnelling between branches, on forces from r²SCAN", "program": "The DFT code, phono3py 4.13 and FourPhonon 1.3, with our own scripts for the force constants", "known_error": "In our test on six metals, against the lattice's part in published calculations that have the electrons' scattering, three came within 15% and three were about 2 to 4 times too high, and four carbides and nitrides that we checked for their high values were 4 to 9 times too high."}, "notes": ["The conductivity is the ordered model's. Scattering by disorder is left out, so the disordered alloy's may be several times lower, above all where it mixes unlike masses.", "The conductivity is a mean over directions, for the perfect lattice as it is at 0 K, whether or not that survives to this temperature.", "The force constants were fitted to the forces in 40 randomly displaced supercells, without the long-range forces of Born charges, which need a gap.", "In r²SCAN the crystal has no gap, or one of under 0.1 eV. Heat that electrons carry, which is most of a good metal's, is left out, and so is their scattering of phonons. In our test, InAs, InSb and black phosphorus, whose calculated gaps are under 0.1 eV, came within 13% of their measured conductivities. Cu, TiC and θ-TaN came within 15% of the lattice's part in published calculations that have that scattering, but W was 4 times as high. Al was about 2 to 3.5 times as high as published even without it. TiN, HfN, TaC and NbC, which were checked for their high values, were 4 to 9 times as high as published lattice parts.", "The strongest bonds set the cubic forces' share, which says little of a loosely held atom.", "The carriers' medians are weighted by the heat that each mode carries, and that of the free path needn't be the product of the other two. These medians follow whichever modes still carry the heat, so more scattering can raise them.", "Branches are counted from the lowest at each wavevector.", "The phonons' mesh has 343 wavevectors, and a listed mode's share of the heat is that of all its equivalent wavevectors together. The modes nearest Γ also stand for the longer waves that the mesh misses, so their shares, and those of the lowest frequencies, depend on the mesh. The four-phonon rates are sampled at random, so the lifetime and share of a mode that is scattered mostly that way can be far off.", "Tunnelling between branches is in the conductivity, and is left out of the shares of the heat and of the medians. Tunnelling isn't calculated again for any figure in grains, with one isotope or without four-phonon scattering.", "The grains' walls are taken to scatter every phonon.", "This cell is nearly made up of copies of a smaller one, whose branches it folds together, so tunnelling's share isn't settled. In our test, on structures that a learned potential relaxed and with its forces, practically pure MgO, Si and AlN in cells of 16 to 64 atoms got 11 to 25% less conductivity than in their own cells, and up to 22% of it counted as tunnelling, against under 1%.", "The heat capacity and the diffusivity too are the vibrations' alone.", "The supercells' electrons are smeared by 0.2 eV, which weakens any anomaly that comes from the Fermi surface.", "Wavevectors q are in the reciprocal axes of the conventional cell."], "caution": "Some of these results are doubtful; see the notes after them.", "values": {"conductivity_W_per_m_K": 14, "isotopically_pure_conductivity_W_per_m_K": 14, "conductivity_in_100_nm_grains_W_per_m_K": 7.6, "lattice_thermal_diffusivity_mm2_per_s": 3.4, "isochoric_heat_capacity_MJ_per_m3_K": 3.97, "heat_carriers": {"median_free_path_nm": 88, "median_speed_km_per_s": 5.1, "median_lifetime_ps": 16, "percent_of_heat_capacity_that_carries_half_the_heat": 0.44}, "frequency_below_which_heat_is_carried_cm-1": {"50%": 110, "90%": 198}, "percent_of_heat_by_frequency_cm-1": {"0 to 75": 17, "75 to 100": 30, "100 to 125": 15, "125 to 150": 16, "150 to 175": 7, "175 to 200": 6, "200 to 225": 6, "over 225": 3}, "percent_of_heat_by_branch": {"1": 33, "2": 18, "3": 34, "4": 0, "5": 0, "6": 1, "7 to 48": 14}, "modes_that_carry_the_most_heat": [{"branch": 3, "at": "q = (1/7, 1/7, 1/7)", "equivalent_wavevectors": 8, "frequency_cm-1": 88, "speed_km_per_s": 8.9, "lifetime_ps": 31, "percent_of_heat": 21.7}, {"branch": 3, "at": "q = (2/7, 2/7, 0)", "equivalent_wavevectors": 12, "frequency_cm-1": 142, "speed_km_per_s": 7.6, "lifetime_ps": 12, "percent_of_heat": 6.9}, {"branch": 2, "at": "q = (2/7, 0, 0)", "equivalent_wavevectors": 6, "frequency_cm-1": 60, "speed_km_per_s": 5.1, "lifetime_ps": 42, "percent_of_heat": 6.9}, {"branch": 1, "at": "q = (2/7, 0, 0)", "equivalent_wavevectors": 6, "frequency_cm-1": 60, "speed_km_per_s": 5.1, "lifetime_ps": 42, "percent_of_heat": 6.9}, {"branch": 1, "at": "q = (4/7, 2/7, 0)", "equivalent_wavevectors": 24, "frequency_cm-1": 124, "speed_km_per_s": 4.1, "lifetime_ps": 24, "percent_of_heat": 6.8}, {"branch": 1, "at": "q = (2/7, 2/7, 0)", "equivalent_wavevectors": 12, "frequency_cm-1": 82, "speed_km_per_s": 4.8, "lifetime_ps": 24, "percent_of_heat": 5.5}, {"branch": 3, "at": "q = (3/7, 1/7, 1/7)", "equivalent_wavevectors": 24, "frequency_cm-1": 159, "speed_km_per_s": 5.1, "lifetime_ps": 7.5, "percent_of_heat": 3.7}, {"branch": 1, "at": "q = (3/7, 3/7, 1/7)", "equivalent_wavevectors": 24, "frequency_cm-1": 124, "speed_km_per_s": 4.3, "lifetime_ps": 9.0, "percent_of_heat": 2.8}], "heat_capacity_weighted_anharmonic_linewidth_percent_of_frequency": 3.1, "cubic_forces_at_classical_thermal_displacements_percent_of_harmonic": 20, "four_phonon_percent_of_heat_carrying_phonons_scattering": 28, "tunnelling_percent_of_conductivity": null}, "structure": {"cell": {"a": 8.515}, "sites": [["Ti", "4a", 0, 0, 0], ["Ti", "24d", 0, 0.25, 0.25], ["Nb", "4b", 0.5, 0.5, 0.5], ["N", "8c", 0.25, 0.25, 0.25], ["N", "24e", 0.2461, 0, 0]], "relaxed_in": "r²SCAN", "starting_structure": "an ordered model of a disordered alloy, made by putting other elements into a structure from the Materials Project or the Crystallography Open Database and relaxing it with the learned potential PET-OMat"}, "ground_state": {"method": "r²SCAN", "program": "dft", "energy_above_hull_meV_per_atom": 27, "magnetic_order": "none"}, "notes_on_the_results": {"notes": ["Its phonons live so long that scattering by electrons, which is left out, may well dominate. So the conductivity may be several times too high, and fall too fast with temperature.", "The conductivity would be 95% higher without four-phonon scattering, and unchanged in the relaxation-time approximation. The rise without four-phonon scattering is more than those collisions' share suggests, partly since it rests on modes with little other scattering, which are sampled coarsely.", "Our own correction for the longest sound waves, which phono3py's mesh samples poorly, gives 18% of the conductivity.", "A separate calculation of its harmonic spectrum, by frozen waves, found no imaginary mode at its own wavevectors."]}, "run_times": {"this_property": ["Drawing of randomly displaced supercells: 1 s on 4 vCPUs (AMD EPYC).", "r²SCAN single point, 44 runs: from 18 s (48 atoms, 36 k-points) to 99 s (80 atoms, 4×4×4 k-mesh) on 16 vCPUs (AMD EPYC), summing to 27 min.", "phono3py and FourPhonon, phonon Boltzmann transport with three-phonon scattering and randomly sampled four-phonon processes, after a fit of force constants to given forces (16 atoms, 343 three-phonon q-points): 49 s on 16 vCPUs (AMD EPYC).", "Together these used 7.5 vCPU-hours."]}}